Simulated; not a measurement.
{"formula": "TaNbGaC", "space_group": "P6_3mc", "property": "surface energy and work function", "of": {"face": "(0 0 0 1)", "terminations": ["Ga, with Nb at 2.17 Å beneath it as cut", "Ta, with C at 1.21 Å beneath it as cut"]}, "method": {"name": "r²SCAN on a slab", "program": "dft", "known_error": "In our r²SCAN tests, work functions were 0.2 eV too low on average and up to 0.7 (37 faces of 16 crystals), and five elements' mean surface energies within 21% of measurement; compounds' are untested."}, "notes": ["The surface stress is rough: in our test on one face of a metal, it went from 0.8 to 1.9 N/m with the mesh and the thickness.", "The cut breaks 35.6 Ta–Ga (2.82 Å) bonds per nm², for the two new faces together.", "The slab's two sides differ, so its energy and stress are their means, and any pair of numbers is in the order of the terminations.", "The slab is bare and stoichiometric. A learned potential (PET-OMat) chose its cut and starting positions, from which r²SCAN relaxed it, with its middle held. A reconstruction may have been missed, and no other thickness was tried.", "The values leave out spin–orbit coupling."], "structure": {"cell": {"a": 3.121, "c": 13.567}, "sites": [["Ta", "2b", "1/3", "2/3", 0], ["Nb", "2b", "1/3", "2/3", 0.3191], ["Ga", "2b", "1/3", "2/3", 0.6594], ["C", "2a", 0, 0, 0.4109]], "relaxed_in": "r²SCAN", "starting_structure": "a calculated one from the Open Quantum Materials Database", "slab": {"atoms": 8, "thickness_A": 13.6, "surface_cell": {"a": 3.12, "b": 3.12, "gamma": 120.0}}}, "values": {"mean_surface_energy_J_per_m2": 2.4, "work_function_eV": [4.33, 4.93], "mean_tensile_surface_stress_averaged_over_directions_N_per_m": 1.3, "outer_atoms_move_out_from_slab_middle_A": [{"Ga": 0.02}, {"Ta": -0.04}]}, "ground_state": {"method": "r²SCAN", "program": "dft", "energy_above_hull_meV_per_atom": 9, "magnetic_order": "none"}, "run_times": {"this_property": ["The learned potential PET-OMat, first guess at the structure, which DFT may not use (8 atoms): 9 s on 4 vCPUs (Intel Xeon).", "The learned potential PET-OMat, screening and relaxations of candidate slabs, 3 runs (at most 112 atoms): from 28 s (1 face) to 4.6 min (13 faces) on 16 vCPUs (AMD EPYC), summing to 6.0 min.", "r²SCAN relaxation in a fixed cell, 3 runs (32 atoms, 36 k-points, cell with vacuum): from 48 s to 2.0 min (both of those: 6 steps) on 16 vCPUs, summing to 4.4 min.", "r²SCAN relaxation in a fixed cell (8 atoms, 144 k-points, cell with vacuum, 5 steps): 12 s on 4 vCPUs (AMD EPYC).", "r²SCAN single point, 3 runs (32 atoms, 72 k-points, cell with vacuum): 42 to 88 s each on 16 vCPUs, summing to 2.9 min.", "r²SCAN single point, 4 runs (8 atoms): from 12 s (324 k-points, cell with vacuum) to 2.0 min (1,800 k-points) on 4 vCPUs (AMD EPYC), summing to 3.8 min.", "Together these used 3.8 vCPU-hours.", "These runs were for 4 cuts of its faces together."]}}